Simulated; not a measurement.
{"formula": "MgMoTeO6", "space_group": "P2_12_12", "property": "point defect", "of": {"defect": "Sb on Te's site"}, "method": {"name": "r²SCAN+rVV10 supercell at one k-point, searched from several starting structures in PBEsol, corrected for its size, and set against HSE06's band edges", "program": "VASP 6.6.1, with our DFT code for the band edges and the permittivity, and pydefect 0.10.1 for the correction", "known_error": "Twenty donors' levels were 0.15 eV from measured ones on average, but the seven deeper than 0.1 eV were 0.4 off and the worst 1.4; formation energies were 0.5 eV off for Schottky and Frenkel pairs, nearly all in halides, and a like calculation of neutral oxygen vacancies was 0.8 eV off."}, "notes": ["Charges from +1 to −1 were calculated, in a supercell of 72 atoms whose images lie 10.3 Å apart. There, at one mean-value k-point, away from Γ, VASP relaxed eight defect structures with PBEsol, and then, with r²SCAN+rVV10, the best at each charge that the defect held. A relaxation stops, often at its first step in the second functional, once it is predicted to gain under 4 meV more in the first or 8 meV in the second, and that gain is counted. One that runs out of steps may have up to 50 meV left. The size correction (after Kumagai and Oba) uses a static permittivity of 6 to 21 by axis.", "Only the nearest neighbours are listed, so longer bonds may be left out. In such a compound of Mo, HSE06's gap may be too wide as well as too narrow, and the levels' depths err with it. The edges' error also passes into the formation energies of charged states, and of those with a shallow or localised carrier.", "The remaining notes are on the crystal's structure and ground state.", "In a wide-gap oxide of Ti, V, Nb, Ta, Mo or W, the gap in r²SCAN+rVV10 is typically 0 to 15% below the measured edge of absorption, by our tests."], "caution": "Some of these results are doubtful; see the notes after them.", "values": {"host_band_gap_eV": 4.19, "stable_charges": [1, -1], "further_charges_may_be_stable": true, "transition_levels": [{"charges": "+1/-1", "above_valence_band_eV": 2.01, "below_conduction_band_eV": 2.19}], "formation_energy_with_fermi_level_at_valence_band_top_eV": {"+1": -0.34, "-1": 3.67}, "formation_energy_with_fermi_level_in_mid_gap_eV": 1.57, "growth_for_these_energies": {"favours_the_defect": "most", "chemical_potentials_from_elements_at_0_K_eV": {"Sb": -1.52, "Te": 0.0}, "in_equilibrium_with": ["the phases into which the crystal would decompose, in its place", "elemental Te", "solid MoTe₂O₇ from the Materials Project", "solid TeO₂ from the Materials Project", "solid MgMoO₄ (structure by analogy)", "solid MgSb₂O₆ from the Materials Project"]}}, "structure": {"cell": {"a": 5.02, "b": 5.255, "c": 8.816}, "sites": [["Mg", "2a", 0, 0, 0.0317], ["Mo", "2b", 0, 0.5, 0.6889], ["Te", "2b", 0, 0.5, 0.2465], ["O", "4c", 0.1492, 0.2831, 0.5721], ["O", "4c", 0.2233, 0.671, 0.1065], ["O", "4c", 0.2346, 0.1733, 0.2068]], "relaxed_in": "r²SCAN+rVV10", "starting_structure": "a measured one from the Crystallography Open Database"}, "ground_state": {"method": "r²SCAN+rVV10", "program": "our DFT code", "energy_above_hull_meV_per_atom": 11, "magnetic_order": "none"}, "notes_on_the_results": {"notes": ["Aligned by the mean electrostatic potential, HSE06's valence-band top lies 0.55 eV below r²SCAN+rVV10's, and its conduction-band bottom 0.33 eV above r²SCAN+rVV10's, whose gap is 3.31 eV with the supercell's settings. These values leave out spin–orbit coupling, which narrows the ground state's gap by 0.03 eV. Unless it is said below, a deep level stays put while those edges move, so its depth changes by that edge's shift.", "The level (+1/−1) takes more than one electron at once, but there the charge 0 lies 0.06 eV higher with its hole self-trapped (and its self-interaction taken out), so near that a negative U isn't shown.", "At a charge of −1, it has 4 O at 1.99 to 2.20 Å, where Te had 4 O at 1.89 to 2.11 Å. At a charge of +1, it has 6 O at 1.94 to 2.08 Å, where Te had 4 O at 1.89 to 2.11 Å, and 4 O atoms have moved 0.6 to 0.8 Å towards the defect's site.", "These energies put the crystal 11 meV per atom above its competing phases of other formulas, which is within the functional's error, so it is taken as level with them, which narrows the chemical potentials' range or fixes them.", "The following capture's numbers are only for information, and aren't settled, since one of its two states is never stable. At a charge of 0 the defect can capture an electron from the conduction-band bottom, which frees 2.25 eV. The atoms then move, by 2.3 amu^½ Å in mass-weighted distance, and give 0.81 eV to phonons, so the emission peaks at 1.44 eV. Of that relaxation, 0.32 eV is the correction for the cell's size, mostly for the ions' polarisation beyond it. The motion and its forces are only those within the cell. By the forces that set off that motion, the phonons' mean energy is 67 meV, and so the Huang–Rhys factor is 12. That makes the band 0.55 eV wide at half its height in the cold, and 0.59 eV at 300 K. The two states' parabolas cross 0.64 eV up, which is the classical barrier to capture without light. Any error in HSE06's gap passes into these energies. This capture is at the level (0/−1), 1.94 eV above the valence-band top and 2.25 eV below the conduction-band bottom. That isn't among the levels above, since the state at a charge of 0 misses being stable by 0.06 eV where it comes nearest. In that state the hole traps itself. 35% of its orbital is on one Sb, with 30% in all on four O nearby. The Sb's 4 bonds to O, of 1.99 to 2.20 Å, shorten by between 0.05 and 0.10 Å. Farther out, two O at 2.82 Å move most, by 0.20 Å.", "With the Fermi level at the valence-band top, the formation energy is 1.72 eV at a charge of 0. By these runs that charge is never stable.", "O₂ is taken as no richer than at 1000 K and 1 bar, and all else is at 0 K. With the Fermi level less than 0.34 eV above the valence-band top, or less than 0.52 eV below the conduction-band bottom, its energy is below zero, so it would form until it had pushed the Fermi level back."]}, "run_times": {"this_property": ["Our DFT code, r²SCAN single point, 2 runs (18 atoms): 19 s (48 k-points) and 27 s (150 k-points) on 4 vCPUs (AMD EPYC).", "Our DFT code, r²SCAN single point with band energies (18 atoms, 48 k-points, bands at 72 k-points): 12 s on 16 vCPUs (AMD EPYC).", "Our DFT code, r²SCAN single point with band energies, 3 runs (18 atoms): from 19 s (48 k-points, bands at 27 k-points) to 22 s (72 k-points, bands at 4 k-points) on 4 vCPUs (AMD EPYC), summing to 63 s.", "Our DFT code, HSE06 single point with band energies (18 atoms, 24 k-points, bands at 6 k-points): 81 s on 16 vCPUs (AMD EPYC).", "Our DFT code, r²SCAN DFPT Γ-point phonons, permittivity and Born charges with their ground state (18 atoms, 48 k-points, further k-points of its own for the field's response): 58 s on 16 vCPUs (AMD EPYC).", "pydefect, finite-size charge corrections, 14 runs: 2 to 3 s each on 4 vCPUs (AMD EPYC), summing to 35 s.", "Its runs, timed or not, include those on the perfect crystal, and any on an element, but not those behind its hull of competing phases."]}}